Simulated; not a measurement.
{"formula": "CsNaThBr6", "space_group": "P-31c", "property": "refractive index and optical absorption", "method": {"name": "r²SCAN+rVV10 by independent particles, moved to HSE06's gap, without excitons, local fields, phonons or spin–orbit coupling", "program": "dft", "known_error": "In our tests on 54 crystals with direct gaps over 1.2 eV, it missed the refractive index measured below the gap by 3% on average, while Abbe numbers were about a quarter too high, and absorption near the edge was often only half the measured."}, "notes": ["The onsets rest on HSE06's gap, which is too narrow in such halides, and leave out excitons, which lower a real edge and so take back part of that error. In our tests on five, that gap lay from 1.5 eV under the measured edge of absorption to 0.3 above it.", "Coordinates of k are in the reciprocal axes of the conventional cell.", "The remaining notes are on the crystal's structure and ground state.", "The gap of a halide in r²SCAN+rVV10 is typically 25 to 35% too narrow, by our tests.", "With spin–orbit coupling a gap in r²SCAN+rVV10 is usually too narrow, so it needn't be nearer the real one than the gap without."], "caution": "Some of these results are doubtful; see the notes after them.", "values": {"refractive_index_at_long_wavelengths": 1.68, "electronic_permittivity": 2.82, "refractive_index_at_589_nm": 1.71, "birefringence_at_long_wavelengths": 0.001, "birefringence_at_589_nm": 0.001, "abbe_number": 34, "onset_of_direct_absorption_at_1_per_μm_eV": 5.83, "onset_above_band_gap_eV": 0.11, "onset_of_direct_absorption_at_10_per_μm_eV": 5.91, "direct_absorption_at_589_nm_per_μm": 0, "efficiency_of_an_ideal_solar_cell_0.5_μm_thick_by_direct_absorption_percent": 0.0}, "structure": {"cell": {"a": 7.54, "c": 15.136}, "sites": [["Cs", "2b", 0, 0, 0], ["Na", "2c", "1/3", "2/3", 0.25], ["Th", "2d", "2/3", "1/3", 0.25], ["Br", "12i", 0.0089, 0.3834, 0.6397]], "relaxed_in": "r²SCAN+rVV10", "starting_structure": "a calculated one from the Alexandria database"}, "ground_state": {"method": "r²SCAN+rVV10", "program": "dft", "energy_above_hull_meV_per_atom": 52, "magnetic_order": "none"}, "notes_on_the_results": {"notes": ["Every transition is moved up by 1.18 eV, which makes the least direct gap 5.76 eV, as in HSE06. The band gap in HSE06 is 5.73 eV, and without phonons nothing is absorbed between the two.", "The transition across r²SCAN+rVV10's least direct gap, at a point near k = (0.18, 0.15, 0.41), is forbidden or nearly so: its Kane energy 2|p|²/m is under 0.01 eV. The first transition at that point whose mean Kane energy is 1 eV or more lies 1.03 eV higher.", "The polarisations' onsets lie close together: their spread, from where one reaches 1 per μm to where all do, is 0.02 eV.", "Up to 13 eV, the mean ε₂, smoothed by 0.1 eV, has 5 peaks, of which the lowest in energy and the most prominent are 2.3 at 6.1 eV, 4.8 at 7.0 eV, 2.4 at 8.1 eV and 3.8 at 8.9 eV.", "Spin–orbit coupling, which is left out, narrows the least direct gap by 0.13 eV, and may move the onsets by as much."]}, "run_times": {"this_property": ["HSE06 single point with band energies (18 atoms, 12 k-points, bands at 3 k-points): 49 s on 16 vCPUs (Intel Xeon).", "r²SCAN+rVV10 single point with independent-particle optics (18 atoms, 32 k-points, 220 bands, k·p interpolation between the k-points): 2.0 min on 4 vCPUs (Intel Xeon).", "r²SCAN+rVV10 single point with independent-particle optics (18 atoms, 32 k-points, 1 k-point for the optics, 89 empty bands): 72 s on 4 vCPUs (Intel Xeon).", "Together these used 26 vCPU-minutes."]}}